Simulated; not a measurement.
{"subject": "Diffusion of Ni along the (10-13)[1-210] symmetric tilt boundary of Ru (hcp)", "series": ["Solutes and the host's own atoms diffusing along the (10-13)[1-210] symmetric tilt boundary of Ru (hcp), in which the moving element changes", "Diffusion of Ni along grain boundaries of Ru (hcp), in which the boundary changes", "Diffusion of Ni along the (10-13)[1-210] symmetric tilt boundary of metals, in which the host changes"], "method": "Plane-wave PAW r²SCAN, at a cutoff of 480 eV, with no spin–orbit coupling, zero-point energy, tunnelling or entropy. The periodic cell has 132 sites and one defect, 8.1 Å from its images. Its size is fixed, as are the atoms at its second boundary, 13.5 Å away. The perfect crystal's cell has 96 sites, and meshes that are about as dense. A learned potential proposed the defect's forms and the hops between them, some of several atoms at once, within about 4.5 Å of the boundary. An optimiser of ours then relaxed on r²SCAN's forces the forms that might be lowest, and the forms and saddles of the lowest routes, aiming at 0.03 eV/Å, on 6 k-points and with a Gaussian smearing of 0.25 eV. It passed by those of the host's hops that the potential, corrected by the case's DFT results, put about 0.3 eV or more under their route's top. Hops in which atoms pass from site to site in a ring round the cell were left out. Each relaxed hop was traced from end to end, in steps that move no atom by more than about 1 Å, so a short one may have no points but its ends and its top. No frequencies were calculated. Each energy is a single point on 30 k-points, with a search for lower electronic states, extrapolated from a smearing of 0.15 eV. There the program solves a few k-points and interpolates to the rest, and the search's trials take a coarser mesh. The other methods are such single points on r²SCAN's deciding structures, on 30 k-points, scaled to their own volume of Ru: PBEsol (360 eV, lengths × 0.9954) and RPBE (360 eV, lengths × 1.0116). Lengths, charges and moments are r²SCAN's. A route is a chain of hops that carries Ni on without end, at least partly along the named direction, and its migration barrier is its highest point over that defect's lowest form. A guest and its vacancy or extra atom travel together, within about half the cell's width, so routes on which they part are left out. Each activation energy counts from the lowest state in its own cell, so where the boundary binds the mover it can have a higher one than the crystal and still carry more. An activation energy adds the cost of forming that defect from the lowest state of Ni in the same cell, with the host's atoms taken from or given to the perfect crystal.", "known_errors": "In random cases without a gap, a second search, twice as hard and on another potential, changed the easiest direction's value by 0.03 eV on average (2% of the mean value), and by over 0.1 eV in 4 of 32, and the other direction's by 0.02 eV on average (1% of the mean value), and by over 0.1 eV in 3 of 32. In tests, mostly of metals' grain boundaries, a new search in a cell of about twice the area changed the easiest direction's value by 0.15 eV on average (8% of the mean value), and by over 0.1 eV in 7 of 12, and the other direction's by 0.13 eV on average (6% of the mean value), and by over 0.1 eV in 3 of 11. One ordered boundary or interface at 0 K isn't a real one, which is more disordered and has many routes.", "lab_check": "This sort missed its lab check, of activation energies in metals. Differences between guests in one metal were off by 0.41 eV, or 148% of their measured size. Differences between metals' self-diffusion were off by 0.50 eV, or 54% of their measured size. Most guests' measurements are of the triple product, which includes segregation, and were compared with the route's top over the guest in the perfect crystal. The median of three of our higher-energy boundaries stood for a polycrystal. Each was taken in its easiest direction, though a real polycrystal needs the harder ones too.", "clean_boundary": {"method": "r²SCAN", "crystal": "hcp", "disorientation_deg": 62.47, "energy_J_m2": 0.772, "excess_volume_A": 0.11, "work_of_separation_J_m2": 5.85, "roomiest_hole_radius_A": 2.06, "roomiest_hole_radius_in_the_bulk_A": 1.89, "repeat_in_coincidence_cells": 1, "found_by": "A search of 1,768 trials on interatomic potentials, ranked by the learned PET-MAD, varied the grains' slide, the boundary's number of atoms and its repeat, at the crystal's composition. r²SCAN relaxed the lowest candidates, and this is the lowest of those that ended soundly, or the simplest that ties with it."}, "in_the_perfect_crystal": [{"defect": "Ni on a site", "searched": {"PET-MAD": {"starts": 5, "forms": 1}, "r²SCAN": {"forms": 1}}, "forms": [{"form": "A", "Ni": {"neighbours_A": {"Ru": [2.63, 2.63, 2.63, 2.63, 2.63, 2.63, 2.69, 2.69, 2.69, 2.69, 2.7, 2.7]}, "next_atom_beyond_those_A": 3.78, "Voronoi_volume_A3": 13.3, "from_the_nearest_Ru_site_A": 0.0, "Bader_charge_e": 0.01, "moment_muB": -0.0}, "over_the_lowest_form_eV": {"r²SCAN": 0.0}}], "lowest_form_over_the_lowest_state_of_Ni_here_eV": {"r²SCAN": 0.0, "PBEsol": 0.0, "RPBE": 0.0}}, {"defect": "Ni in place of Ru, with one Ru vacancy", "searched": {"PET-MAD": {"starts": 40, "forms": 11, "paths": 31}, "r²SCAN": {"forms": 9, "paths": 3, "further_tops_looked_at": 2}}, "forms": [{"form": "A", "Ni": {"neighbours_A": {"Ru": [2.62, 2.62, 2.62, 2.63, 2.63, 2.66, 2.66, 2.68, 2.68, 2.69, 2.69]}, "next_atom_beyond_those_A": 3.76, "Voronoi_volume_A3": 14.2, "from_the_nearest_Ru_site_A": 0.01, "Bader_charge_e": 0.01, "moment_muB": 0.0}, "emptiest_Ru_site_before_it_was_emptied": {"neighbours_A": {"Ru": [2.64, 2.64, 2.64, 2.64, 2.64, 2.64, 2.7, 2.7, 2.7, 2.7, 2.7, 2.7]}, "next_atom_beyond_those_A": 3.78, "Voronoi_volume_A3": 13.5}, "nearest_atom_to_that_site_now_A": 2.59, "Ni_to_that_A": 2.65, "over_the_lowest_form_eV": {"r²SCAN": 0.0}}, {"form": "B", "Ni": {"neighbours_A": {"Ru": [2.62, 2.62, 2.62, 2.62, 2.63, 2.63, 2.68, 2.68, 2.69, 2.69, 2.72]}, "next_atom_beyond_those_A": 3.77, "Voronoi_volume_A3": 14.2, "from_the_nearest_Ru_site_A": 0.01, "Bader_charge_e": -0.0, "moment_muB": 0.0}, "emptiest_Ru_site_before_it_was_emptied": {"neighbours_A": {"Ru": [2.64, 2.64, 2.64, 2.64, 2.64, 2.64, 2.7, 2.7, 2.7, 2.7, 2.7, 2.7]}, "next_atom_beyond_those_A": 3.78, "Voronoi_volume_A3": 13.5}, "nearest_atom_to_that_site_now_A": 2.61, "Ni_to_that_A": 2.72, "over_the_lowest_form_eV": {"r²SCAN": 0.0}}, {"form": "C", "Ni": {"neighbours_A": {"Ru": [2.63, 2.63, 2.63, 2.63, 2.63, 2.63, 2.69, 2.69, 2.69, 2.69, 2.7, 2.7]}, "next_atom_beyond_those_A": 3.78, "Voronoi_volume_A3": 13.3, "from_the_nearest_Ru_site_A": 0.0, "Bader_charge_e": 0.02, "moment_muB": 0.0}, "emptiest_Ru_site_before_it_was_emptied": {"neighbours_A": {"Ru": [2.64, 2.64, 2.64, 2.64, 2.64, 2.64, 2.7, 2.7, 2.7, 2.7, 2.7, 2.7]}, "next_atom_beyond_those_A": 3.78, "Voronoi_volume_A3": 13.5}, "nearest_atom_to_that_site_now_A": 2.61, "Ni_to_that_A": 4.69, "over_the_lowest_form_eV": {"r²SCAN": 0.07}}], "lowest_form_over_the_lowest_state_of_Ni_here_eV": {"r²SCAN": 2.73, "PBEsol": 2.95, "RPBE": 2.56}, "main_hops": [{"hop": 1, "between_forms": ["B", "B"], "atoms_that_move_A": [["Ni", 2.73]], "Ni_at_the_top": {"neighbours_A": {"Ru": [2.33, 2.41, 2.41, 2.53, 2.8, 2.8, 2.8, 2.8]}, "next_atom_beyond_those_A": 3.47, "Voronoi_volume_A3": 16.4, "Bader_charge_e": 0.1, "moment_muB": -0.0}, "top_over_its_two_ends_eV": {"r²SCAN": [1.58, 1.58]}, "top_over_the_lowest_form_eV": {"r²SCAN": 1.58}}, {"hop": 2, "between_forms": ["B", "B"], "atoms_that_move_A": [["Ru", 2.66]], "Ru_at_the_top": {"neighbours_A": {"Ni": [2.38], "Ru": [2.45, 2.45, 2.56, 2.76, 2.76, 2.76, 2.77]}, "next_atom_beyond_those_A": 3.42, "Voronoi_volume_A3": 16.6, "Bader_charge_e": 0.07, "moment_muB": 0.35}, "top_over_its_two_ends_eV": {"r²SCAN": [2.06, 2.06]}, "top_over_the_lowest_form_eV": {"r²SCAN": 2.06}}, {"hop": 3, "between_forms": ["A", "B"], "atoms_that_move_A": [["Ru", 2.56]], "Ru_at_the_top": {"neighbours_A": {"Ru": [2.42, 2.46, 2.49], "Ni": [2.44]}, "next_atom_beyond_those_A": 2.86, "Voronoi_volume_A3": 17.2, "Bader_charge_e": 0.09, "moment_muB": 0.92}, "top_over_its_two_ends_eV": {"r²SCAN": [2.08, 2.08]}, "top_over_the_lowest_form_eV": {"r²SCAN": 2.08}}], "lowest_route_in_any_direction": {"hops_in_a_repeat": 5, "repeat_A": 2.7, "highest_hop": 3, "migration_barrier_eV": {"r²SCAN": 2.08, "PBEsol": 2.16, "RPBE": 1.96}}}, {"defect": "Ni as an interstitial, or on a site beside an interstitial Ru atom", "not_calculated": "The learned potential put this defect's forms, and any routes that it found, over 1 eV above another's."}], "at_the_boundary": [{"defect": "Ni on a site", "searched": {"PET-MAD": {"starts": 24, "forms": 8}, "r²SCAN": {"forms": 3}}, "forms": [{"form": "A", "Ni": {"height_A": 1.27, "neighbours_A": {"Ru": [2.49, 2.55, 2.59, 2.6, 2.62, 2.62, 2.69, 2.7, 2.72, 2.72, 2.77]}, "next_atom_beyond_those_A": 3.7, "Voronoi_volume_A3": 13.6, "from_the_nearest_Ru_site_A": 0.02, "Bader_charge_e": 0.0, "moment_muB": 0.0}, "over_the_lowest_form_eV": {"r²SCAN": 0.0}}], "lowest_form_over_the_lowest_state_of_Ni_here_eV": {"r²SCAN": 0.0, "PBEsol": 0.0, "RPBE": 0.0}}, {"defect": "Ni in place of Ru, with one Ru vacancy", "searched": {"PET-MAD": {"starts": 174, "forms": 145, "paths": 294}, "r²SCAN": {"forms": 16, "paths": 12, "further_tops_looked_at": 12}}, "forms": [{"form": "A", "Ni": {"height_A": 0.0, "neighbours_A": {"Ru": [2.58, 2.59, 2.61, 2.61, 2.63, 2.63, 2.65, 2.65, 2.68, 2.68, 2.73, 2.73]}, "next_atom_beyond_those_A": 3.75, "Voronoi_volume_A3": 13.2, "from_the_nearest_Ru_site_A": 0.01, "Bader_charge_e": -0.0, "moment_muB": 0.0}, "emptiest_Ru_site_before_it_was_emptied": {"height_A": 1.26, "neighbours_A": {"Ru": [2.51, 2.6, 2.6, 2.6, 2.65, 2.65, 2.7, 2.7, 2.7, 2.7, 2.78]}, "next_atom_beyond_those_A": 3.69, "Voronoi_volume_A3": 13.8}, "nearest_atom_to_that_site_now_A": 2.37, "Ni_to_that_A": 4.68, "over_the_lowest_form_eV": {"r²SCAN": 0.0}}, {"form": "B", "Ni": {"height_A": 1.26, "neighbours_A": {"Ru": [2.47, 2.55, 2.59, 2.59, 2.61, 2.62, 2.71, 2.71, 2.71, 2.72, 2.75]}, "next_atom_beyond_those_A": 3.65, "Voronoi_volume_A3": 13.6, "from_the_nearest_Ru_site_A": 0.03, "Bader_charge_e": -0.01, "moment_muB": 0.0}, "emptiest_Ru_site_before_it_was_emptied": {"height_A": 1.26, "neighbours_A": {"Ru": [2.51, 2.6, 2.6, 2.6, 2.65, 2.65, 2.7, 2.7, 2.7, 2.7, 2.78]}, "next_atom_beyond_those_A": 3.69, "Voronoi_volume_A3": 13.8}, "nearest_atom_to_that_site_now_A": 2.37, "Ni_to_that_A": 3.7, "over_the_lowest_form_eV": {"r²SCAN": 0.06}}, {"form": "C", "Ni": {"height_A": 0.01, "neighbours_A": {"Ru": [2.57, 2.58, 2.6, 2.62, 2.62, 2.63, 2.64, 2.67, 2.68, 2.72, 2.74]}, "next_atom_beyond_those_A": 3.74, "Voronoi_volume_A3": 13.9, "from_the_nearest_Ru_site_A": 0.02, "Bader_charge_e": -0.02, "moment_muB": -0.0}, "emptiest_Ru_site_before_it_was_emptied": {"height_A": 1.26, "neighbours_A": {"Ru": [2.51, 2.6, 2.6, 2.6, 2.65, 2.65, 2.7, 2.7, 2.7, 2.7, 2.78]}, "next_atom_beyond_those_A": 3.69, "Voronoi_volume_A3": 13.8}, "nearest_atom_to_that_site_now_A": 2.36, "Ni_to_that_A": 2.69, "over_the_lowest_form_eV": {"r²SCAN": 0.1}}, {"form": "D", "Ni": {"height_A": 1.27, "neighbours_A": {"Ru": [2.48, 2.53, 2.56, 2.59, 2.62, 2.63, 2.66, 2.66, 2.7, 2.75]}, "next_atom_beyond_those_A": 3.64, "Voronoi_volume_A3": 14.5, "from_the_nearest_Ru_site_A": 0.05, "Bader_charge_e": 0.02, "moment_muB": 0.0}, "emptiest_Ru_site_before_it_was_emptied": {"height_A": 1.26, "neighbours_A": {"Ru": [2.51, 2.6, 2.6, 2.6, 2.65, 2.65, 2.7, 2.7, 2.7, 2.7, 2.78]}, "next_atom_beyond_those_A": 3.69, "Voronoi_volume_A3": 13.8}, "nearest_atom_to_that_site_now_A": 2.38, "Ni_to_that_A": 2.76, "over_the_lowest_form_eV": {"r²SCAN": 0.13}}, {"form": "E", "Ni": {"height_A": 1.32, "neighbours_A": {"Ru": [2.62, 2.62, 2.63, 2.65, 2.65, 2.67, 2.68, 2.68, 2.7, 2.72, 2.75]}, "next_atom_beyond_those_A": 3.75, "Voronoi_volume_A3": 14.5, "from_the_nearest_Ru_site_A": 0.01, "Bader_charge_e": 0.01, "moment_muB": 0.0}, "emptiest_Ru_site_before_it_was_emptied": {"height_A": 0.0, "neighbours_A": {"Ru": [2.63, 2.63, 2.64, 2.64, 2.64, 2.64, 2.7, 2.7, 2.7, 2.7, 2.7, 2.7]}, "next_atom_beyond_those_A": 3.77, "Voronoi_volume_A3": 13.4}, "nearest_atom_to_that_site_now_A": 2.54, "Ni_to_that_A": 2.63, "over_the_lowest_form_eV": {"r²SCAN": 0.63}}, {"form": "F", "Ni": {"height_A": 2.36, "neighbours_A": {"Ru": [2.6, 2.62, 2.64, 2.65, 2.65, 2.66, 2.69, 2.7, 2.7, 2.7, 2.77]}, "next_atom_beyond_those_A": 3.76, "Voronoi_volume_A3": 14.6, "from_the_nearest_Ru_site_A": 0.04, "Bader_charge_e": -0.01, "moment_muB": 0.0}, "emptiest_Ru_site_before_it_was_emptied": {"height_A": 0.0, "neighbours_A": {"Ru": [2.7, 2.7, 2.71, 2.71, 2.71, 2.71, 2.73, 2.73, 2.73, 2.73, 2.78, 2.78]}, "next_atom_beyond_those_A": 3.77, "Voronoi_volume_A3": 14.6}, "nearest_atom_to_that_site_now_A": 2.69, "Ni_to_that_A": 2.77, "over_the_lowest_form_eV": {"r²SCAN": 1.12}}, {"form": "G", "Ni": {"height_A": 0.03, "neighbours_A": {"Ru": [2.68, 2.69, 2.69, 2.69, 2.7, 2.7, 2.71, 2.72, 2.73, 2.73, 2.76]}, "next_atom_beyond_those_A": 3.78, "Voronoi_volume_A3": 15.3, "from_the_nearest_Ru_site_A": 0.04, "Bader_charge_e": 0.01, "moment_muB": -0.0}, "emptiest_Ru_site_before_it_was_emptied": {"height_A": 2.32, "neighbours_A": {"Ru": [2.6, 2.65, 2.65, 2.67, 2.67, 2.69, 2.7, 2.7, 2.73, 2.73, 2.73, 2.73]}, "next_atom_beyond_those_A": 3.75, "Voronoi_volume_A3": 13.7}, "nearest_atom_to_that_site_now_A": 2.55, "Ni_to_that_A": 2.76, "over_the_lowest_form_eV": {"r²SCAN": 1.13}}, {"form": "H", "Ni": {"height_A": 1.34, "neighbours_A": {"Ru": [2.58, 2.61, 2.62, 2.63, 2.65, 2.67, 2.68, 2.7, 2.74, 2.75, 2.76]}, "next_atom_beyond_those_A": 3.72, "Voronoi_volume_A3": 14.6, "from_the_nearest_Ru_site_A": 0.03, "Bader_charge_e": 0.02, "moment_muB": 0.0}, "emptiest_Ru_site_before_it_was_emptied": {"height_A": 1.33, "neighbours_A": {"Ru": [2.6, 2.64, 2.64, 2.65, 2.65, 2.66, 2.7, 2.7, 2.71, 2.71, 2.78, 2.78]}, "next_atom_beyond_those_A": 3.75, "Voronoi_volume_A3": 13.7}, "nearest_atom_to_that_site_now_A": 2.57, "Ni_to_that_A": 2.73, "over_the_lowest_form_eV": {"r²SCAN": 1.35}}], "lowest_form_over_the_lowest_state_of_Ni_here_eV": {"r²SCAN": 1.92, "PBEsol": 2.14, "RPBE": 1.83}, "main_hops": [{"hop": 1, "between_forms": ["D", "D"], "atoms_that_move_A": [["Ni", 2.81]], "Ni_at_the_top": {"height_A": 1.02, "neighbours_A": {"Ru": [2.36, 2.45, 2.48, 2.56, 2.67, 2.7, 2.86, 2.98]}, "next_atom_beyond_those_A": 3.18, "Voronoi_volume_A3": 16.1, "Bader_charge_e": 0.07, "moment_muB": 0.01}, "top_over_its_two_ends_eV": {"r²SCAN": [0.62, 0.62]}, "top_over_the_lowest_form_eV": {"r²SCAN": 0.75}}, {"hop": 2, "between_forms": ["B", "one that isn't listed"], "atoms_that_move_A": [["Ru", 2.73]], "Ru_at_the_top": {"height_A": 0.99, "neighbours_A": {"Ru": [2.42, 2.45, 2.5, 2.59, 2.7, 2.89, 2.9], "Ni": [2.68]}, "next_atom_beyond_those_A": 3.21, "Voronoi_volume_A3": 16.4, "Bader_charge_e": 0.04, "moment_muB": 0.09}, "top_over_the_lowest_form_eV": {"r²SCAN": 1.15}}, {"hop": 3, "between_forms": ["B", "D"], "atoms_that_move_A": [["Ru", 2.24]], "Ru_at_the_top": {"height_A": 0.0, "neighbours_A": {"Ru": [2.44, 2.55, 2.59]}, "next_atom_beyond_those_A": 2.87, "Voronoi_volume_A3": 18.1, "Bader_charge_e": 0.14, "moment_muB": 1.11}, "top_over_its_two_ends_eV": {"r²SCAN": [1.14, 1.07]}, "top_over_the_lowest_form_eV": {"r²SCAN": 1.2}}, {"hop": 4, "between_forms": ["G", "F"], "atoms_that_move_A": [["Ni", 2.8]], "Ni_at_the_top": {"height_A": 1.18, "neighbours_A": {"Ru": [2.39, 2.42, 2.47, 2.48]}, "next_atom_beyond_those_A": 2.85, "Voronoi_volume_A3": 17.9, "Bader_charge_e": 0.16, "moment_muB": 0.83}, "top_over_its_two_ends_eV": {"r²SCAN": [1.53, 1.54]}, "top_over_the_lowest_form_eV": {"r²SCAN": 2.66}}, {"hop": 5, "between_forms": ["one that isn't listed", "G"], "atoms_that_move_A": [["Ru", 2.53]], "Ru_at_the_top": {"height_A": 1.69, "neighbours_A": {"Ni": [2.48], "Ru": [2.51, 2.51, 2.54]}, "next_atom_beyond_those_A": 2.89, "Voronoi_volume_A3": 17.8, "Bader_charge_e": 0.08, "moment_muB": 1.23}, "top_over_the_lowest_form_eV": {"r²SCAN": 2.85}}, {"hop": 6, "between_forms": ["H", "one that isn't listed"], "atoms_that_move_A": [["Ru", 2.72]], "Ru_at_the_top": {"height_A": 0.68, "neighbours_A": {"Ni": [2.4], "Ru": [2.46, 2.49, 2.63, 2.74, 2.79, 2.83, 2.88]}, "next_atom_beyond_those_A": 3.44, "Voronoi_volume_A3": 17.4, "Bader_charge_e": 0.08, "moment_muB": 0.62}, "top_over_the_lowest_form_eV": {"r²SCAN": 2.91}}, {"hop": 7, "between_forms": ["H", "E"], "atoms_that_move_A": [["Ru", 2.61]], "Ru_at_the_top": {"height_A": 0.67, "neighbours_A": {"Ru": [2.42, 2.48, 2.59, 2.77, 2.89, 2.98], "Ni": [2.44]}, "next_atom_beyond_those_A": 3.07, "Voronoi_volume_A3": 17.2, "Bader_charge_e": 0.08, "moment_muB": 1.04}, "top_over_its_two_ends_eV": {"r²SCAN": [1.59, 2.32]}, "top_over_the_lowest_form_eV": {"r²SCAN": 2.94}}], "lowest_route_along_[1-210]": {"hops_in_a_repeat": 5, "repeat_A": {"[1-210]": 2.7, "[30-3-2]": 0.0}, "highest_hop": 3, "migration_barrier_eV": {"r²SCAN": 1.2, "PBEsol": 1.17, "RPBE": 1.08}}, "lowest_route_along_[30-3-2]": {"hops_in_a_repeat": 13, "repeat_A": {"[1-210]": 1.35, "[30-3-2]": 8.22}, "highest_hop": 7, "migration_barrier_eV": {"r²SCAN": 2.94, "PBEsol": 3.04, "RPBE": 2.73}}}, {"defect": "Ni as an interstitial, or on a site beside an interstitial Ru atom", "not_calculated": "The learned potential put this defect's forms, and any routes that it found, over 1 eV above another's."}], "result": {"in the perfect crystal": {"carried_in_r²SCAN_by": "Ni in place of Ru, with one Ru vacancy", "activation_energy_eV": {"r²SCAN": 4.82, "PBEsol": 5.11, "RPBE": 4.52}}, "along [1-210]": {"carried_in_r²SCAN_by": "Ni in place of Ru, with one Ru vacancy", "activation_energy_eV": {"r²SCAN": 3.12, "PBEsol": 3.32, "RPBE": 2.91}}, "along [30-3-2]": {"carried_in_r²SCAN_by": "Ni in place of Ru, with one Ru vacancy", "activation_energy_eV": {"r²SCAN": 4.86, "PBEsol": 5.18, "RPBE": 4.57}}, "segregation_energy_eV_negative_if_bound": {"r²SCAN": -0.45, "PBEsol": -0.45, "RPBE": -0.41}, "easiest_top_over_the_lowest_state_in_the_perfect_crystal_eV": {"r²SCAN": 2.67, "PBEsol": 2.87, "RPBE": 2.51}, "easiest_direction_less_the_perfect_crystal_eV": {"r²SCAN": -1.7, "PBEsol": -1.79, "RPBE": -1.6}, "agreement": "The methods agree on the sign. In r²SCAN, PBEsol and RPBE the activation energy is lower along the boundary. They span 0.19 eV, or 11% of the largest.", "with_the_segregation_energy_counted": {"about": "That difference plus the segregation energy is the change in the activation energy of the flux of Ni, while it's dilute and in equilibrium with the perfect crystal. A strongly bound one soon fills its sites, and then gains less.", "easiest_direction_less_the_perfect_crystal_eV": {"r²SCAN": -2.14, "PBEsol": -2.24, "RPBE": -2.01}, "agreement": "The methods agree on the sign. In r²SCAN, PBEsol and RPBE that flux has a lower activation energy along the boundary. They span 0.23 eV, or 10% of the largest."}, "log10_rates": {"about": "The common logarithm of (kT/h) exp(−E/kT), per second, with that activation energy as E. The prefactor is assumed, and entropies and correlation are left out, so it may be off by a few powers of ten.", "at_100_C": {"easiest direction": {"r²SCAN": -29.2, "PBEsol": -31.9, "RPBE": -26.4, "spread": 5.5}, "perfect crystal": {"r²SCAN": -52.2, "PBEsol": -56.1, "RPBE": -48.2, "spread": 7.9}}, "at_400_C": {"easiest direction": {"r²SCAN": -10.2, "PBEsol": -11.7, "RPBE": -8.6, "spread": 3.1}, "perfect crystal": {"r²SCAN": -22.9, "PBEsol": -25.1, "RPBE": -20.7, "spread": 4.4}}}}, "structures": {"of": "Ni in place of Ru, with one Ru vacancy, at the boundary, relaxed in r²SCAN", "cell_A": [[8.1123, 0.0, 0.0], [4.0562, 8.2173, 0.0], [0.0, 0.0, 26.9493]], "boundary_at_z_A": 13.47, "symbols": "Ru Ru Ru Ru Ru Ru Ru Ru Ru Ru Ru Ru Ru Ru Ru Ru Ru Ru Ru Ru Ru Ru Ru Ru Ru Ru Ru Ru Ru Ru Ru Ru Ru Ru Ru Ru Ru Ru Ru Ru Ru Ru Ru Ru Ru Ru Ru Ru Ru Ru Ru Ru Ru Ru Ru Ru Ru Ru Ru Ru Ru Ru Ru Ru Ru Ru Ru Ru Ru Ru Ru Ru Ru Ru Ru Ru Ru Ru Ru Ru Ru Ru Ru Ru Ru Ru Ru Ru Ru Ru Ru Ru Ru Ru Ru Ru Ru Ru Ru Ru Ru Ru Ru Ru Ru Ru Ru Ru Ru Ru Ru Ru Ru Ru Ru Ru Ru Ru Ru Ru Ru Ru Ru Ru Ru Ru Ru Ru Ru Ru Ni", "lowest_form_A": [[2.03, 3.55, 0.0], [-0.68, 7.32, 0.0], [2.03, 1.07, 1.26], [0.68, 5.48, 1.33], [0.68, 5.48, 25.62], [2.03, 1.07, 25.69], [4.73, 3.55, 0.0], [2.03, 7.32, 0.0], [4.73, 1.07, 1.26], [3.38, 5.48, 1.33], [3.38, 5.48, 25.62], [4.73, 1.07, 25.69], [7.44, 3.55, 0.0], [4.73, 7.32, 0.0], [7.44, 1.07, 1.26], [6.08, 5.48, 1.33], [6.08, 5.48, 25.62], [7.44, 1.07, 25.69], [0.67, 3.08, 2.33], [-0.68, 7.54, 2.63], [-0.68, 5.11, 3.58], [2.03, 1.35, 3.85], [0.68, 7.11, 4.83], [0.68, 3.35, 5.01], [0.67, 0.9, 6.06], [-0.67, 5.34, 6.24], [2.03, 2.9, 7.26], [0.69, 7.34, 7.47], [0.68, 4.9, 8.49], [0.68, 1.13, 8.68], [-0.67, 6.9, 9.66], [2.03, 3.13, 9.92], [2.03, 0.72, 10.9], [0.67, 5.16, 11.17], [0.7, 2.74, 12.15], [-0.7, 7.16, 12.25], [-0.67, 4.67, 13.46], [-0.68, 7.14, 14.7], [0.68, 2.7, 14.79], [0.66, 5.13, 15.77], [2.03, 0.68, 16.06], [2.03, 3.1, 17.02], [-0.68, 6.87, 17.29], [0.67, 1.11, 18.26], [0.68, 4.88, 18.45], [0.68, 7.32, 19.47], [2.03, 2.88, 19.69], [-0.67, 5.33, 20.71], [0.67, 0.88, 20.9], [0.68, 3.33, 21.93], [0.68, 7.1, 22.11], [2.03, 1.34, 23.1], [-0.68, 5.09, 23.36], [-0.68, 7.54, 24.32], [0.67, 3.08, 24.62], [3.38, 3.08, 2.33], [2.03, 7.54, 2.63], [2.03, 5.1, 3.58], [4.73, 1.35, 3.85], [3.38, 7.11, 4.83], [3.38, 3.35, 5.01], [3.38, 0.9, 6.06], [2.03, 5.34, 6.25], [4.73, 2.91, 7.27], [3.37, 7.34, 7.47], [3.38, 4.9, 8.5], [3.38, 1.13, 8.68], [2.03, 6.93, 9.74], [4.72, 3.16, 9.93], [4.75, 0.68, 10.87], [3.38, 5.16, 11.17], [3.35, 2.75, 12.15], [2.02, 4.65, 13.51], [4.76, 0.91, 13.45], [2.03, 7.12, 14.59], [3.38, 2.7, 14.78], [3.4, 5.13, 15.77], [4.74, 0.66, 16.06], [4.73, 3.11, 17.03], [2.03, 6.87, 17.21], [3.38, 1.11, 18.26], [3.37, 4.88, 18.45], [3.37, 7.32, 19.47], [4.73, 2.88, 19.68], [2.03, 5.32, 20.7], [3.38, 0.88, 20.9], [3.38, 3.33, 21.93], [3.38, 7.1, 22.11], [4.73, 1.34, 23.1], [2.03, 5.09, 23.37], [2.03, 7.53, 24.32], [3.38, 3.08, 24.62], [6.08, 3.08, 2.33], [4.73, 7.54, 2.63], [4.73, 5.11, 3.58], [7.44, 1.35, 3.85], [6.08, 7.11, 4.84], [6.08, 3.34, 5.03], [6.08, 0.9, 6.06], [4.73, 5.34, 6.24], [7.44, 2.91, 7.27], [6.08, 7.34, 7.47], [6.08, 4.9, 8.5], [6.08, 1.13, 8.69], [4.72, 6.9, 9.66], [7.45, 3.16, 9.93], [7.42, 0.68, 10.87], [6.08, 5.15, 11.17], [6.08, 2.74, 12.16], [4.75, 7.16, 12.25], [4.72, 4.67, 13.46], [7.41, 0.91, 13.45], [4.74, 7.14, 14.7], [6.08, 2.72, 14.8], [6.08, 5.12, 15.78], [7.43, 0.66, 16.06], [7.44, 3.11, 17.03], [4.74, 6.87, 17.29], [6.08, 1.11, 18.26], [6.08, 4.88, 18.46], [6.08, 7.32, 19.49], [7.44, 2.88, 19.68], [4.73, 5.33, 20.71], [6.08, 0.89, 20.89], [6.08, 3.33, 21.94], [6.08, 7.1, 22.12], [7.44, 1.34, 23.1], [4.73, 5.09, 23.36], [4.73, 7.54, 24.32], [6.08, 3.08, 24.62], [2.03, 0.89, 13.47]], "top_of_the_easiest_route_A": [[2.03, 3.55, 0.0], [-0.68, 7.32, 0.0], [2.03, 1.07, 1.26], [0.68, 5.48, 1.33], [0.68, 5.48, 25.62], [2.03, 1.07, 25.69], [4.73, 3.55, 0.0], [2.03, 7.32, 0.0], [4.73, 1.07, 1.26], [3.38, 5.48, 1.33], [3.38, 5.48, 25.62], [4.73, 1.07, 25.69], [7.44, 3.55, 0.0], [4.73, 7.32, 0.0], [7.44, 1.07, 1.26], [6.08, 5.48, 1.33], [6.08, 5.48, 25.62], [7.44, 1.07, 25.69], [0.67, 3.08, 2.33], [-0.68, 7.54, 2.63], [-0.68, 5.1, 3.58], [2.03, 1.35, 3.86], [0.68, 7.11, 4.84], [0.68, 3.34, 5.01], [0.68, 0.89, 6.07], [-0.67, 5.34, 6.25], [2.03, 2.9, 7.27], [0.68, 7.33, 7.48], [0.68, 4.9, 8.5], [0.67, 1.13, 8.69], [-0.66, 6.91, 9.69], [2.02, 3.14, 9.91], [2.04, 0.68, 10.87], [0.69, 5.17, 11.2], [0.68, 2.72, 12.14], [-0.66, 4.69, 13.48], [2.04, 0.89, 13.46], [-0.68, 7.14, 14.68], [0.69, 2.7, 14.8], [0.69, 5.14, 15.75], [2.03, 0.67, 16.07], [2.03, 3.12, 17.04], [-0.67, 6.88, 17.26], [0.67, 1.12, 18.26], [0.68, 4.88, 18.44], [0.68, 7.32, 19.47], [2.03, 2.89, 19.69], [-0.67, 5.33, 20.7], [0.67, 0.88, 20.88], [0.68, 3.34, 21.93], [0.68, 7.1, 22.11], [2.03, 1.34, 23.09], [-0.68, 5.1, 23.37], [-0.68, 7.54, 24.32], [0.67, 3.08, 24.62], [3.38, 3.08, 2.33], [2.03, 7.54, 2.63], [2.03, 5.1, 3.58], [4.73, 1.35, 3.85], [3.38, 7.11, 4.84], [3.38, 3.34, 5.02], [3.38, 0.89, 6.06], [2.03, 5.33, 6.25], [4.73, 2.91, 7.27], [3.37, 7.34, 7.48], [3.38, 4.89, 8.51], [3.39, 1.13, 8.69], [2.02, 6.93, 9.72], [4.73, 3.15, 9.93], [4.75, 0.66, 10.86], [3.37, 5.16, 11.2], [3.39, 2.7, 12.15], [2.14, 6.96, 13.47], [2.04, 4.52, 13.47], [4.74, 0.88, 13.46], [3.39, 2.69, 14.8], [3.36, 5.14, 15.75], [4.75, 0.66, 16.07], [4.72, 3.13, 17.02], [2.03, 6.92, 17.23], [3.39, 1.12, 18.26], [3.38, 4.88, 18.45], [3.37, 7.33, 19.47], [4.73, 2.9, 19.68], [2.03, 5.33, 20.7], [3.38, 0.88, 20.88], [3.38, 3.34, 21.94], [3.38, 7.1, 22.11], [4.73, 1.34, 23.1], [2.03, 5.1, 23.36], [2.03, 7.54, 24.32], [3.38, 3.08, 24.62], [6.08, 3.08, 2.33], [4.73, 7.54, 2.63], [4.73, 5.11, 3.58], [7.44, 1.35, 3.85], [6.08, 7.11, 4.84], [6.08, 3.34, 5.02], [6.08, 0.9, 6.06], [4.73, 5.34, 6.25], [7.44, 2.9, 7.27], [6.09, 7.33, 7.47], [6.09, 4.89, 8.5], [6.09, 1.13, 8.69], [4.73, 6.89, 9.66], [7.45, 3.15, 9.93], [7.41, 0.66, 10.88], [6.08, 5.15, 11.17], [6.09, 2.73, 12.15], [4.73, 7.14, 12.24], [4.72, 4.66, 13.47], [7.45, 0.96, 13.47], [4.72, 7.13, 14.71], [6.08, 2.71, 14.79], [6.08, 5.13, 15.78], [7.41, 0.66, 16.07], [7.45, 3.14, 17.02], [4.72, 6.88, 17.29], [6.08, 1.12, 18.26], [6.08, 4.88, 18.44], [6.09, 7.32, 19.47], [7.44, 2.9, 19.68], [4.73, 5.33, 20.7], [6.08, 0.89, 20.89], [6.08, 3.33, 21.92], [6.08, 7.1, 22.11], [7.44, 1.34, 23.1], [4.73, 5.1, 23.37], [4.73, 7.54, 24.32], [6.08, 3.08, 24.62], [-0.68, 7.13, 12.22]]}, "run_times": ["search for forms and paths on the learned potential PET-MAD, 14 runs (95 to 132 atoms): 2 to 3,339 s each on 8 vCPUs (AMD EPYC, AMD EPYC 9755, Intel Xeon).", "search for forms and paths on the learned potential PET-MAD, 2 runs (131 to 133 atoms): 1,126 to 3,469 s each on 16 vCPUs (AMD EPYC 9755).", "force constants on the learned potential PET-MAD, from which DFT's optimiser starts, 22 runs (131 to 132 atoms): 45 to 178 s each on 8 vCPUs (AMD EPYC 9755).", "r²SCAN relaxations of forms, paths and saddles in the DFT code, 24 runs (131 to 132 atoms): 21 to 203 s each on one H100.", "r²SCAN single point, with a search for lower electronic states, in the DFT code, 24 runs (95 to 132 atoms): 26 to 87 s each on one H100.", "PBEsol stresses of the perfect crystal, for its lattice, in the DFT code (2 atoms): 13 s on 16 vCPUs (AMD EPYC).", "PBEsol single point, with a search for lower electronic states, in the DFT code, 12 runs (95 to 132 atoms): 17 to 34 s each on one H100.", "RPBE stresses of the perfect crystal, for its lattice, in the DFT code (2 atoms): 13 s on 16 vCPUs (AMD EPYC).", "RPBE single point, with a search for lower electronic states, in the DFT code, 12 runs (95 to 132 atoms): 17 to 34 s each on one H100.", "PBEsol single point, with a search for lower electronic states, in the DFT code (132 atoms): 24 s on one H200.", "RPBE single point, with a search for lower electronic states, in the DFT code (132 atoms): 26 s on one H200.", "r²SCAN relaxations of forms, paths and saddles in the DFT code, 12 runs (95 to 96 atoms): 422 to 2,016 s each on 8 vCPUs (AMD EPYC, AMD EPYC 9755, Intel Xeon, Intel Xeon 6975P-C).", "r²SCAN single point, with a search for lower electronic states, in the DFT code (96 atoms): 1,131 s on 8 vCPUs (AMD EPYC 9755).", "PBEsol single point, with a search for lower electronic states, in the DFT code (96 atoms): 238 s on 8 vCPUs (AMD EPYC).", "RPBE single point, with a search for lower electronic states, in the DFT code (96 atoms): 251 s on 8 vCPUs (AMD EPYC)."]}